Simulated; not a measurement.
{"formula": "SiP", "space_group": "Cmc2_1", "property": "relaxed structure and ground state", "method": {"name": "PBEsol", "program": "VASP 6.6.1", "in_general": "The crystal is relaxed with density functional theory in VASP, a plane-wave PAW code, using PBEsol, a GGA functional, with spin. DFT starts from a learned potential's guess (PET-MAD or PET-OMat) where that lies near the starting structure, and from the starting structure too where the guess goes far. A few collinear magnetic orders are tried wherever a moment survives, and the relaxation keeps the starting symmetry unless such an order lowers it. All this is at 0 K, for perfectly ordered crystals, without zero-point energy, spin–orbit coupling, a Hubbard U or long-range dispersion forces. VASP gives the energies, forces and stresses, and our own optimiser moves the atoms and the cell, with the stress corrected for the finite cutoff."}, "structure": {"cell": {"a": 3.505, "b": 20.42, "c": 13.627}, "sites": [["Si", "4a", 0, 0.0593, 0], ["Si", "4a", 0, 0.1709, 0.0416], ["Si", "4a", 0, 0.202, 0.6149], ["Si", "4a", 0, 0.2046, 0.4431], ["Si", "4a", 0, 0.432, 0.9272], ["Si", "4a", 0, 0.4346, 0.099], ["P", "4a", 0, 0.0007, 0.6426], ["P", "4a", 0, 0.1141, 0.3471], ["P", "4a", 0, 0.2309, 0.8992], ["P", "4a", 0, 0.3111, 0.645], ["P", "4a", 0, 0.3441, 0.1949], ["P", "4a", 0, 0.459, 0.3968]], "relaxed_in": "PBEsol", "starting_structure": "a measured one from the Crystallography Open Database", "before_relaxation": {"space_group": "Cmc2_1", "cell": {"a": 3.526, "b": 20.563, "c": 13.666}, "sites": [["Si", "4a", 0, 0.06, 0], ["Si", "4a", 0, 0.1707, 0.0422], ["Si", "4a", 0, 0.2019, 0.6147], ["Si", "4a", 0, 0.2048, 0.443], ["Si", "4a", 0, 0.4326, 0.9279], ["Si", "4a", 0, 0.4358, 0.0994], ["P", "4a", 0, 0.0003, 0.6423], ["P", "4a", 0, 0.1138, 0.3497], ["P", "4a", 0, 0.231, 0.9001], ["P", "4a", 0, 0.3104, 0.6447], ["P", "4a", 0, 0.3445, 0.1928], ["P", "4a", 0, 0.4588, 0.3975]]}}, "values": {"volume_Å3_per_atom": 20.32, "density_g_per_cm3": 2.41, "formation_energy_eV_per_atom": -0.151, "band_gap_eV": 1.1, "least_direct_gap_eV": 1.27, "magnetic_order": "none"}, "measured": ["Measured at an unlisted temperature: a = 3.526 Å, b = 20.563 Å and c = 13.666 Å (Li et al., CrystEngComm, 2017; COD 7229436). The relaxed volume is 1.6% smaller. In the measured cell, the relaxed fractional coordinates put every atom within 0.04 Å of its measured place."], "notes_on_the_results": {"notes": ["Relaxed SiP: space group Cmc2_1, 24 atoms in the primitive cell, 20.32 Å³ per atom, 2.41 g/cm³", "Neighbours: Si1, Si2, Si3, Si4, Si5 and Si6 have 3 P at 2.26 to 2.30 Å and 1 Si at 2.34 to 2.35 Å [SiP₃, with angles of 101, 109 and 116°]. P1, P2, P3, P4, P5 and P6 have 3 Si at 2.26 to 2.30 Å.", "The strongest bonds, judged by their lengths, form layers, and the shortest contact between those is P–P at 3.61 Å.", "Formation energy: −0.151 eV per atom, from Si (space group Fd-3m) and black P (space group Cmce; measured enthalpies usually start from red P or else from white P, which lies higher).", "Magnetism: no moments survive from a start with parallel spins.", "Band gap (PBEsol): 1.10 eV, indirect, from a point near k = (0.07, 0.11, 0) to a point near k = (0.36, 0.89, 0). The least direct gap is 1.27 eV, at a point near k = (0, 0.22, 0). Here k is in the reciprocal axes of the conventional cell."]}, "run_times": {"this_calculation": ["VASP, PBEsol single point (24 atoms, 10 k-points, spin-polarised, light settings): 33 s on 32 vCPUs (Intel Xeon).", "The learned potential PET-OMat, finite-difference Hessian to precondition DFT's relaxation, 2 runs (24 atoms): 12 s each on 4 vCPUs (Intel Xeon).", "VASP, PBEsol relaxation, 2 runs (24 atoms): 1.9 min (10 k-points, 7 steps) and 2.9 min (81 k-points, 4 steps) on 32 vCPUs (Intel Xeon).", "VASP, PBEsol single point with band energies (24 atoms, 20 k-points, bands at 134 k-points): 2.4 min on 32 vCPUs (AMD EPYC).", "Together these used 4.2 vCPU-hours."]}}